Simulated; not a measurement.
{"formula": "Y2CrGaC", "space_group": "P4/mmm", "property": "orbital make-up of the electronic states", "method": {"name": "r²SCAN, with Löwdin's projections of the states", "program": "our DFT code", "known_error": "In our tests on 61 crystals, our DFT code and VASP agreed within 0.05 eV on a centre and 1 point on a share nine times in ten, but another choice of orbitals often changes a share by 10 to 60% of itself, and typically moves a centre by 0.1 eV, or by 0.3 for an early metal's d and 0.7 for a metal's p."}, "notes": ["Our DFT code projects the states on free atoms' orbitals, made orthogonal by Löwdin's method, and our own script averages over energy, so counts and shares are approximate.", "A shell's centre is the mean energy of the middle 80% of its filled states, over all its element's atoms, and its marks are the means around their 10% and 90% points. Its count includes its share of the bonds, so a formally empty shell has one too.", "Energies are from the Fermi level, and states are counted down to −17 eV. A shell may have gaps between its marks, so its centre is a mean and needn't be a level. Weight in a distant band can pull a mark far out, and the centre too.", "Densities of states are of both spins, and are converged to about 5%, except beside narrow peaks and in dips. Those at the Fermi level are averaged over about 0.1 eV, so beside a steep edge they take in its tail.", "The rest of the states lies in shells that aren't named, such as most elements' outer s, or in no orbital, as between the atoms. Most metals' empty p shells aren't projected on, so their neighbours' counts and shares take in part of that weight.", "The d shell of Y is wide enough to take in part of the neighbours' states, so its weight in the filled states and at the Fermi level can be too high.", "The remaining notes are on the crystal's structure and ground state.", "r²SCAN puts the magnetic metals Cr, Fe and Co too low in energy beside many of their compounds, so one that has been made can seem unstable, most of all where that element is among its competing phases.", "r²SCAN can give a metal moments that are too large, or that the real one lacks, and can choose the wrong order."], "values": {"filled_shells": {"Y 4d": {"electrons_per_atom": 2.0, "centre_eV": -2.5, "lower_mark_eV": null, "upper_mark_eV": -0.4}, "Cr 3d": {"electrons_per_atom": 4.8, "centre_eV": -2.46, "lower_mark_eV": -4.6, "upper_mark_eV": -1.1}, "Ga 4s": {"electrons_per_atom": 1.2, "centre_eV": -6.34, "lower_mark_eV": -7.0, "upper_mark_eV": -4.3}, "Ga 4p": {"electrons_per_atom": 2.4, "centre_eV": -1.81, "lower_mark_eV": -3.6, "upper_mark_eV": -0.6}, "C 2p": {"electrons_per_atom": 3.4, "centre_eV": -3.18, "lower_mark_eV": -4.6, "upper_mark_eV": -1.6}}, "states_at_the_fermi_level_per_eV_per_atom": 0.45, "mean_states_per_eV_per_atom_in_ranges_from_the_fermi_level": {"−1.5 to 0 eV": 0.45, "−0.3 to 0 eV": 0.39, "0 to 0.3 eV": 0.47, "0 to 1.5 eV": 0.68}, "shares_at_the_fermi_level_percent": {"Y 4d": 52, "Cr 3d": 21, "Ga 4p": 15, "C 2p": 5, "Ga 4s": 1, "the rest": 6}, "states_at_the_fermi_level_per_eV_per_atom_of_its_element": {"Y 4d": 0.59, "Cr 3d": 0.47, "Ga 4s": 0.019, "Ga 4p": 0.35, "C 2p": 0.12}}, "structure": {"cell": {"a": 4.958, "c": 3.918}, "sites": [["Y", "2e", 0, 0.5, 0.5], ["Cr", "1a", 0, 0, 0], ["Ga", "1c", 0.5, 0.5, 0], ["C", "1b", 0, 0, 0.5]], "relaxed_in": "r²SCAN", "starting_structure": "a calculated one from the Alexandria database"}, "ground_state": {"method": "r²SCAN", "program": "our DFT code", "energy_above_hull_meV_per_atom": 52, "magnetic_order": "antiferromagnetic"}, "notes_on_the_results": {"notes": ["Part of Y 4d lies far down, among the s bands, which pull its lower mark down to −7.2 eV, so that isn't given as a value.", "Within 1.5 eV of the Fermi level the density of states, per eV and atom and averaged over about 0.1 eV, is highest (1.13) at +1.25 eV. Within 1.5 eV of the Fermi level it is lowest (0.22) at −0.90 eV."]}, "run_times": {"this_property": ["Our DFT code, r²SCAN single point with density of states (10 atoms, 225 k-points, 1,700-point k-mesh for the density of states, spin-polarised): 21 s on 16 vCPUs (AMD EPYC)."]}}